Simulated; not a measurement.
{"material": "amorphous La₄₅Te₅₅ oxide", "nominal_atomic_percent": {"La": 16.22, "O": 63.96, "Te": 19.82}, "how_its_cells_were_made": "The learned potential PET-MAD-S 1.6 cooled 6 melts of about 99 atoms (starting temperature 3400 to 3800 K) at 75 to 83 K/ps, with its pressure corrected to DFT's, to 45% of their starting temperature, and then to 300 K in a few ps. VASP, in r²SCAN+rVV10 without spin, then relaxed each glass's atoms and volume at 0 K. Springs kept the hot anions from pairing. So fast a quench leaves more disorder than a real glass has, and the composition may really crystallise or unmix.", "cell": "Number 1 of 6. One cell's values scatter about the glass's.", "atoms_in_the_cell": {"La": 16, "O": 64, "Te": 20}, "structure": {"method": "A learned potential's quench, last relaxed in r²SCAN+rVV10 by our DFT code.", "cubic_cell_side_angstrom": 11.988, "positions_angstrom": {"La": [[5.46, 7.73, 7.4], [11.83, 10.0, 10.55], [8.73, 9.09, 4.31], [11.1, 4.79, 2.84], [1.83, 4.69, 8.84], [3.01, 5.6, 5.2], [4.71, 10.96, 9.64], [0.45, 2.58, 5.69], [6.84, 11.66, 6.4], [5.2, 2.95, 7.56], [4.78, 2.22, 4.02], [7.68, 4.03, 1.43], [8.32, 3.47, 5.28], [1.9, 1.33, 11.62], [8.16, 9.44, 9.26], [1.6, 6.91, 11.86]], "O": [[9.91, 4.83, 0.63], [8.16, 11.57, 4.31], [5.99, 2.27, 1.9], [0.01, 5.34, 10.73], [11.3, 3.92, 7.94], [5.15, 11.67, 4.15], [6.32, 5.25, 7.54], [8.38, 8.48, 11.71], [6.79, 6.07, 0.54], [0.72, 2.73, 9.87], [1.26, 3.83, 3.74], [2.53, 4.63, 11.34], [9.95, 1.61, 5.28], [7.9, 6.86, 3.97], [1.1, 11.26, 0.79], [1.16, 9.83, 8.67], [8.4, 0.15, 8.29], [6.56, 4.49, 3.69], [1.73, 7.44, 4.47], [9.46, 10.91, 11.07], [3.36, 6.54, 7.37], [9.68, 9.26, 2.07], [1.31, 5.57, 1.81], [2.44, 1.17, 4.97], [6.52, 9.38, 2.78], [10.76, 4.49, 5.23], [7.84, 0.82, 0.38], [4.06, 2.52, 11.73], [2.79, 0.52, 9.45], [11.9, 0.34, 10.32], [2.71, 1.27, 2.26], [6.16, 9.44, 5.46], [11.21, 7.12, 3.12], [7.71, 2.93, 8.15], [8.8, 10.02, 6.65], [4.17, 3.65, 5.67], [1.54, 7.11, 9.36], [3.62, 11.51, 11.82], [7.93, 7.38, 7.95], [4.13, 6.77, 11.81], [1.47, 8.48, 1.86], [3.79, 4.52, 2.92], [6.2, 7.45, 10.01], [0.07, 3.1, 0.71], [6.51, 2.01, 5.64], [10.8, 8.44, 5.83], [3.69, 9.05, 8.39], [4.49, 0.47, 7.34], [2.44, 2.45, 7.48], [11.2, 8.08, 11.92], [6.71, 10.6, 11.05], [6.09, 1.11, 9.47], [10.45, 9.29, 8.66], [9.14, 3.57, 3.1], [1.06, 4.97, 6.48], [0.13, 1.0, 7.55], [5.23, 6.72, 5.08], [4.21, 4.17, 9.39], [0.13, 1.22, 3.58], [9.02, 5.13, 6.96], [2.23, 9.22, 11.34], [6.24, 10.02, 8.18], [6.7, 3.0, 11.41], [10.71, 10.87, 4.5]], "Te": [[8.09, 10.86, 0.35], [11.14, 5.44, 6.83], [2.02, 8.28, 7.92], [7.91, 5.57, 8.45], [2.67, 10.21, 0.87], [5.89, 1.46, 0.19], [9.83, 0.39, 3.83], [11.34, 1.65, 9.1], [1.72, 0.25, 3.48], [5.86, 7.57, 11.84], [2.58, 0.56, 7.57], [6.17, 6.34, 3.5], [7.93, 1.56, 9.44], [9.65, 7.77, 0.95], [11.0, 3.91, 11.36], [0.51, 8.45, 3.51], [10.7, 9.98, 6.88], [5.13, 9.82, 3.92], [2.22, 3.95, 2.07], [4.4, 4.38, 11.24]]}}, "density": {"method": "The volume that VASP's r²SCAN+rVV10 gave after the learned potential's quench.", "known_error": "It was 4% from the measured density (root mean square) in 45 oxide glasses and dense films.", "g_per_cm3": 5.59}, "thermal_conductivity": {"method": "Calculated by the harmonic theory of Allen and Feldman, in r²SCAN+rVV10 without spin, by our plane-wave PAW DFT code. That relaxed the cell's atoms again at its volume, to 0.003 eV/Å, and found its force constants by perturbation theory, at 500 eV and Γ. They were interpolated to 4×4×4 wavevectors, with the long-ranged forces of the Born charges. A mode's diffusivity sums its couplings to the others by the heat flux, and we gave that sum's delta function a Gaussian's standard deviation of 0.79 meV, which is four spacings of the lower half of the modes. The modes have Bose–Einstein statistics, and the structure is frozen at every temperature. Anharmonicity, the long free paths of sound waves, any electrons' heat and a film's interfaces are left out.", "known_error": "It usually reads low, and it failed its check on films. For about 55 bulk oxide glasses at room temperature, it gave a median 0.8 of the measured value, and 0.65 to 1.1 for eight in ten. About a quarter of those were measured as diffusivities, which we multiplied by our own heat capacities. For 19 oxide and nitride films the median was 0.8 too, but that range was 0.5 to 1.6, and it predicted the changes between one laboratory's films no better than assuming none. In–Zn and In–Ga–Zn oxides read 0.45 to 0.75, and no oxide of Hf or Zr could be checked. Other temperatures are nearly unchecked, and the cold values can be much lower still, as Si₃N₄'s was at 100 K.", "at_300_k_w_per_m_k": 0.51, "along_x_y_and_z_at_300_k_w_per_m_k": [0.544, 0.518, 0.469], "by_temperature_w_per_m_k": {"100 K": 0.322, "150 K": 0.4, "200 K": 0.45, "250 K": 0.485, "300 K": 0.51, "400 K": 0.541, "500 K": 0.559, "600 K": 0.569}}, "dielectric_response": {"method": "Perturbation theory in r²SCAN+rVV10 by our DFT code, on a shifted 2×2×2 mesh, with the ions' part from the harmonic modes at Γ. One soft mode can dominate that part in a cell.", "known_error": "These weren't themselves checked against measurements. In 356 oxide cells both constants were a median 2% above those of a method in VASP, whose static constant erred by about 25% against measured oxides. That one was 1.6 to 1.8 times too high for five of nine films with much La or Zr, and only 0.4 to 0.6 of the four highest measured constants, those of Nb₂O₅, SrTa₂O₆, LaLuO₃ and a bismuth borate.", "electronic_dielectric_constant": 3.99, "static_dielectric_constant": 19.3, "mean_born_charges_e": {"La": 4.27, "O": -2.15, "Te": 3.48}}, "run_times": ["r²SCAN+rVV10 relaxation, perturbation theory with a field and Allen–Feldman sums in our DFT code (100 atoms): 900 s on 16 vCPUs (AMD EPYC)."]}